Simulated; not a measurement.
{"formula": "Li4CrW2SbO12", "space_group": "P1", "property": "Bader charges", "method": {"name": "r²SCAN+U (U = 1 eV on Cr and 3 eV on W), with Bader's analysis of the density", "program": "our DFT code", "known_error": "In our tests on over 100 crystals, our DFT code's and VASP's mean charges of an element differed by 0.01 e in the median, and by about 0.3 e at most, in perchlorates, where our DFT code's match a calculation with all the electrons."}, "notes": ["Sites are numbered by element in the order of the structure's list, and are given only where an element's atoms differ by 0.05 e or more.", "A Bader charge is not an oxidation state: in a salt it's usually smaller, and in an alloy it also counts how the atoms share the space.", "Our own script averages the atoms' charges, and gives any maximum of the density on a bond between two like atoms of a non-metal or metalloid to those atoms.", "The values leave out spin–orbit coupling.", "The remaining notes are on the crystal's structure and ground state.", "In our tests on oxides, the gap in r²SCAN with a U missed measured ones by 0.5 eV on average, and was about as often too wide as too narrow.", "r²SCAN+U can choose the wrong magnetic order, or give one to a crystal that really has none."], "values": {"mean_charges_e": {"Li": 0.9, "Cr": 1.94, "W": 3.24, "Sb": 3.15, "O": -1.27}, "charges_of_unlike_sites_e": {"O1": -1.23, "O2": -1.3, "O3": -1.22, "O4": -1.29, "O5": -1.25, "O6": -1.3, "O7": -1.3, "O8": -1.24, "O9": -1.31, "O10": -1.28, "O11": -1.24, "O12": -1.22}, "mean_basin_volumes_Å3": {"Li": 3.0, "Cr": 7.6, "W": 8.5, "Sb": 8.6, "O": 12.9}}, "structure": {"cell": {"a": 5.067, "b": 5.359, "c": 7.37, "alpha": 85.74, "beta": 89.96, "gamma": 89.98}, "sites": [["Li", "1a", 0, 0, 0], ["Li", "1a", 0.0068, 0.992, 0.4687], ["Li", "1a", 0.5011, 0.6459, 0.0646], ["Li", "1a", 0.5093, 0.5285, 0.4727], ["Cr", "1a", 0.0025, 0.5789, 0.2711], ["W", "1a", 0.0094, 0.5731, 0.771], ["W", "1a", 0.5002, 0.0898, 0.2673], ["Sb", "1a", 0.5069, 0.0804, 0.7657], ["O", "1a", 0.1219, 0.5931, 0.0133], ["O", "1a", 0.1871, 0.896, 0.7067], ["O", "1a", 0.2016, 0.2686, 0.3329], ["O", "1a", 0.3133, 0.7836, 0.3271], ["O", "1a", 0.3216, 0.4026, 0.7048], ["O", "1a", 0.3767, 0.0784, 0.0183], ["O", "1a", 0.6382, 0.0912, 0.5178], ["O", "1a", 0.6821, 0.3922, 0.2177], ["O", "1a", 0.703, 0.7744, 0.8433], ["O", "1a", 0.8035, 0.8953, 0.2164], ["O", "1a", 0.8239, 0.2723, 0.8377], ["O", "1a", 0.8861, 0.5926, 0.5313]], "relaxed_in": "r²SCAN+U (U = 1 eV on Cr and 3 eV on W)", "starting_structure": "a calculated one from the Alexandria database"}, "ground_state": {"method": "r²SCAN+U", "program": "our DFT code", "energy_above_hull_meV_per_atom": 44, "magnetic_order": "antiferromagnetic"}, "run_times": {"this_property": ["Our DFT code, r²SCAN+U single point with Bader charges (40 atoms, 96 k-points, spin-polarised): 4.3 min on 16 vCPUs (Intel Xeon)."]}}